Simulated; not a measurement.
{"formula": "SrNiCu", "space_group": "P-6m2", "property": "optical response and colour of a metal", "method": {"name": "r²SCAN", "program": "dft", "known_error": "In our tests on 21 metals, its reflectance near 633 nm missed the measured one by 4 percentage points in the median, but by 19 to 28 in copper, TiN and AuAl₂, and in an earlier test by 38 in VN."}, "notes": ["The spectrum is that of independent particles, without local fields or spin–orbit coupling. The free electrons' damping isn't calculated, but taken as 0.1 eV. The transitions between bands are smeared by 0.1 eV, and their lifetimes, which would smooth peaks and dips, are left out.", "A reflectance is a flat surface's at normal incidence, and the colour is that of its mirror reflection in daylight. They and ε are means over polarisations. The film is free-standing and has that mean ε, and the sunlight is AM1.5G. The sphere is far smaller than the wavelength, and a value for a range is a mean over photon energy. The dip is the lowest clear local minimum from 390 to 750 nm, and its place is only rough.", "r²SCAN puts the filled d bands of Cu too high, so any transitions from them begin too low, in a true metal by some tenths of an eV.", "The lowest plasmon is taken as the first energy at which ε₁ rises through zero with an ε₂ under 2, or under 5 if that zero is sharp. The strongest peak of energy loss can lie far higher."], "structure": {"cell": {"a": 4.088, "c": 4.317}, "sites": [["Sr", "1a", 0, 0, 0], ["Ni", "1d", "1/3", "2/3", 0.5], ["Cu", "1f", "2/3", "1/3", 0.5]], "relaxed_in": "r²SCAN", "starting_structure": "a calculated one from the Alexandria database"}, "values": {"unscreened_plasma_energy_of_free_electrons_eV": 4.32, "least_unscreened_plasma_energy_over_polarisations_eV": 3.35, "polarisation_of_plasmon_and_onset": "across c", "lowest_plasmon_eV": 7.35, "interband_onset_eV": null, "reflectance_percent": {"450 nm": 53, "550 nm": 49, "633 nm": 48, "650 nm": 49}, "permittivity_at_633_nm": {"ε1": 0.9, "ε2": 15}, "dip_in_reflectance": {"wavelength_nm": 610, "reflectance_percent": 47}, "interband_ε2": {"0.5 eV": 7.8, "0.75 eV": 17, "1 eV": 18, "1.25 eV": 16, "1.5 eV": 18, "2 eV": 15, "3 eV": 11, "5 eV": 3.3}, "colour_CIELAB": {"L*": 76, "a*": -1, "b*": -3, "C*": 4}, "sunlight_absorbed_by_an_opaque_piece_percent": 48, "daylight_through_a_10_nm_film_percent": 27, "width_of_hyperbolic_range_eV": 0.0, "absorption_of_a_small_sphere_in_water_um2_per_um3": {"400 to 700 nm": 17, "700 to 1350 nm": 6.6}, "mean_interband_ε2_from_800_to_2500_nm": 16}, "ground_state": {"method": "r²SCAN", "program": "dft", "energy_above_hull_meV_per_atom": 107, "magnetic_order": "none"}, "notes_on_the_results": {"notes": ["The free electrons' plasma energy is 4.32 eV (4.7 across c and 3.3 along c). The plasmon is given for light polarised across c, where the crystal conducts best. That polarisation's ε₁ first rises through zero at 1.35 eV, but with an ε₂ of 20 that is too damped to count as a plasmon. The lowest zero that is sharp, or has little loss, is the plasmon at 7.35 eV. By axis, the lowest plasmons are: 7.35 eV (a zero at 1.35 eV is too damped) across c and 7.20 eV (a zero at 0.79 eV is too damped) along c.", "Up to 8 eV, the mean ε₂ of the transitions between bands has a local peak of 18 at 1.6 eV. For light polarised across c, the ε₂ of the transitions between bands is already over 1 at 0.3 eV, the lowest energy that is looked at, so no onset is given. A clear window, in which it stays under 1 just above the plasmon, is looked for only where the plasmon lies under 5 eV.", "At 633 nm, by axis, ε is 0.06 + 17i across c and 2.6 + 11i along c. Depending on the polarisation, it reflects 51% across c and 41% along c, a contrast of 11 points by the unrounded values.", "The absorption of a small sphere of it in water has no strong, clear peak between 0.5 and 5 eV, but rises to 179 μm² per μm³ by 5 eV. The sphere's plasmon needs ε₁ near −3.5 and a small ε₂.", "From 2.18 eV to 3.62 eV, ε₁ is negative for one polarisation and positive for another, and that is the widest of several such stretches. But to count as hyperbolic it has to be larger in size than ε₂ in both, and no such range is 0.05 eV wide. Within that stretch it comes nearest at 2.75 eV, where ε is −7.3 + 13i across c and 3.3 + 9.6i along c."]}, "run_times": {"this_property": ["r²SCAN single point with independent-particle optics (3 atoms, 1,210 k-points, 53 bands, k·p interpolation between the k-points): 72 s on 4 vCPUs (Intel Xeon)."]}}